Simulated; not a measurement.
{"formula": "HfP2S6", "space_group": "P4_2/m", "property": "lattice thermal conductivity", "of": {"temperature_K": 600}, "method": {"name": "the phonons' Boltzmann equation with three-phonon, four-phonon and isotope scattering, and wave-like tunnelling between branches, on forces from r²SCAN", "program": "The DFT code, phono3py 4.13 and FourPhonon 1.3, with our own scripts for the force constants", "known_error": "In our tests near 300 K, some in PBEsol, crystals that were too anharmonic for this method or had imaginary modes came out at 0.3 to 4 times the measured value."}, "notes": ["The crystal is taken as perfectly ordered, and any mixing of its elements on one kind of site, as in a solid solution, would usually lower the conductivity, and greatly if their masses differ widely.", "An element's sites are numbered in the order in which the structure lists them.", "Wavevectors q are in the reciprocal axes of the conventional cell.", "The values leave out spin–orbit coupling.", "The remaining notes are on the crystal's structure and ground state.", "The gap in r²SCAN is typically 20 to 30% too narrow, by our tests."], "caution": "Some of these results are doubtful; see the notes after them.", "structure": {"cell": {"a": 6.779, "c": 9.53}, "sites": [["Hf", "2e", 0, 0, 0.25], ["P", "4j", 0.0545, 0.3421, 0], ["S", "4j", 0.1816, 0.8424, 0], ["S", "8k", 0.2057, 0.3045, 0.1798]], "relaxed_in": "r²SCAN", "starting_structure": "a guess, made by putting other elements into another crystal's structure, and relaxing or resizing it with learned potentials"}, "values": {"conductivity_W_per_m_K": null}, "ground_state": {"method": "r²SCAN", "program": "dft", "energy_above_hull_meV_per_atom": 25, "magnetic_order": "none"}, "notes_on_the_results": {"notes": ["The conductivity isn't settled, since at 600 K the calculated widths of its phonons are on average 8.3% of their frequencies, and we trust this perturbation theory only up to 8%. The fitted force constants give no imaginary phonon.", "The solution itself came to 0.76 W/(m K), as a mean over directions. That and the figures below may be far off, and count as no values. In our tests, crystals that were too anharmonic mostly came out at 0.4 to 0.9 times their measured conductivities, but CuI at 4 times. The force constants were fitted to the forces in 78 randomly displaced supercells, with Born charges found by perturbation theory with r²SCAN.", "By direction, the solution came to 0.79 W/(m K) in the plane of a and b, and 0.70 along c.", "The heat capacity is 1.62 MJ/(m³ K). In displacements as large as classical thermal motion's, the cubic forces are 21% of the harmonic ones. The strongest bonds set that figure, which says little of a loosely held atom. Over all the modes, most of which carry little heat, the phonons' widths are on average 8.3% of their frequencies. Four-phonon collisions make 20% of the scattering of those that carry the heat.", "Half of the heat is carried by phonons below 25 cm⁻¹, and nine tenths below 109, in a spectrum that reaches 631 and whose widest gap runs from 473 to 544. Half is carried by free paths of over 20 nm, in modes that hold 0.36% of the heat capacity. Half is carried by phonons that are faster than 2.2 km/s, and half by those that live longer than 8.2 ps. These medians follow whichever modes still carry the heat, so more scattering can raise them.", "By frequency, in steps of 25 cm⁻¹ from zero, the shares of the heat are 50, 29, 9, 2, 1, 1, 1, 1, 1 and 1%, with 4% above 250. By branch, counted from the lowest at each wavevector, the first 6 carry 26, 18, 36, 2, 4 and 2%, and the other 48 together 12%.", "These are the 8 modes with the largest shares of the heat on this mesh of 405 wavevectors, each with its number of equivalent wavevectors, its frequency, speed and lifetime, and their joint share: branch 3 at q = (1/9, 0, 0), ×4, 20 cm⁻¹, 3.5 km/s, 39 ps, 12.4%; branch 3 at q = (1/9, 1/9, 0), ×4, 23 cm⁻¹, 2.8 km/s, 41 ps, 7.9%; branch 1 at q = (1/9, 0, 0), ×4, 7 cm⁻¹, 1.3 km/s, 110 ps, 5.3%; branch 3 at q = (1/9, 0, 1/5), ×8, 39 cm⁻¹, 4.5 km/s, 3.3 ps, 3.7%; branch 2 at q = (1/9, 1/9, 0), ×4, 20 cm⁻¹, 2.4 km/s, 27 ps, 3.6%; branch 2 at q = (1/9, 0, 0), ×4, 12 cm⁻¹, 2.1 km/s, 26 ps, 2.9%; branch 2 at q = (1/9, 0, 1/5), ×8, 23 cm⁻¹, 2.4 km/s, 8.4 ps, 2.7%; branch 3 at q = (1/9, 1/9, 1/5), ×8, 41 cm⁻¹, 4.1 km/s, 2.6 ps, 2.1%. The modes nearest Γ also stand for the longer waves that the mesh misses, so their shares, and those of the lowest frequencies, depend on the mesh. The four-phonon rates are sampled at random, so the lifetime and share of a mode that is scattered mostly that way can be far off.", "It would be 22% higher without four-phonon scattering, the same with one isotope of each element, and the same by relaxation times. Tunnelling between modes gives 26% of it, or 0.20 W/(m K), which is left out of the shares of the heat above. Our own correction for the longest sound waves, which phono3py's mesh samples poorly, gives 13% of the conductivity. In grains of 100 nm, whose walls scatter every phonon, it is 0.61 W/(m K), or 80% as much. That includes 0.20 W/(m K) of tunnelling, which was calculated again with the walls' scattering added to the modes' widths. Of the heat in those grains, tunnelling aside, half is carried below 36 cm⁻¹ and nine tenths below 189, and the lowest three branches carry 73%. With tunnelling, the conductivity within such a grain is 0.59 W/(m K) along a, 0.59 along b and 0.65 along c. Tunnelling isn't calculated again for the mean values without four-phonon scattering and with one isotope of each element, but is held at 0.20 W/(m K).", "By the fitted force constants, the lowest optical mode at Γ is 47 cm⁻¹, with 55% of its kinetic energy on S (45% on S2 and 10% on S1) and 43% on Hf; and the lowest mode of the waves that double the cell, at X, is 29 cm⁻¹, moving the atoms mostly perpendicular to c, with 49% of its kinetic energy on Hf, 40% on S (23% on S2 and 17% on S1) and 10% on P. Under 40 cm⁻¹ the fit can be off by tens of cm⁻¹, and can hide a weak instability. A mode can be low because its atoms are heavy, so these shares needn't show which atom is held most loosely.", "At 600 K its phonons are strongly damped. Heat then also shifts their frequencies, which is left out, and can change the value by a third or more.", "A separate calculation of its harmonic spectrum, by frozen waves, found no imaginary mode at its own wavevectors.", "The remaining notes are on the crystal's structure and ground state.", "The crystal lies 25 meV per atom above another structure of this formula, one from the Materials Project in space group Fdd2."]}, "run_times": {"this_property": ["Drawing of randomly displaced supercells: 2 s on 4 vCPUs (AMD EPYC).", "r²SCAN single point, 82 runs: from 10 s (90 atoms, 3 k-points) to 69 s (90 atoms, 12 k-points) on 16 vCPUs (Intel Xeon), summing to 32 min.", "r²SCAN DFPT permittivity and Born charges with their ground state (18 atoms, 36 k-points, further k-points of its own for the field's response): 24 s on 16 vCPUs (Intel Xeon).", "phono3py and FourPhonon, phonon Boltzmann transport with three-phonon scattering and randomly sampled four-phonon processes, after a fit of force constants to given forces (18 atoms, 405 three-phonon q-points): 4.7 min on 16 vCPUs (AMD EPYC).", "Together these used 9.9 vCPU-hours."]}}